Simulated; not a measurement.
{"formula": "TlMo(AsO4)2", "space_group": "P-1", "property": "relaxed structure and formation energy", "method": {"name": "r²SCAN+U (U = 2.7 eV on Mo)", "program": "our DFT code", "known_error": "On oxides and halides with a U in our tests, it missed measured formation enthalpies by 0.03 eV per atom and volumes by 1% on average. Its competing phases and elements may have used any of our builds. Put on one zero, their energies agreed within 0.13 meV per atom in nine of ten, but about one magnetic run in fifty ended in another state."}, "notes": ["A learned potential took the relaxation's first steps, and DFT finished it. No distortion of lower symmetry was looked for, except any that an order of spins or orbitals brings, so the crystal may be unstable against one.", "The values with spin–orbit coupling rest on a further run, with no atom moved and the spins started along c. All the others leave it out. In our tests on six compounds, our DFT code and VASP differed by 0.01 eV per atom on average in the coupling's effect on the formation energy.", "The hull is built from a list of measured and predicted phases of these elements, in the same method. Most of those were relaxed by a learned potential and then loosely by DFT, which in a few left the potential's cell as it was.", "The energies of the metals with a U, and of O₂, F₂ and Cl₂, each have a shift that is fitted to measured formation enthalpies.", "A label such as O1 counts that element's sites, in the structure's order.", "The formation energy is relative to hcp Tl, Mo's fitted energy, black As (not its usual form) and O₂'s fitted energy.", "Our list of phases has no other structure of this formula, so none was compared.", "The gap in r²SCAN+U may be too narrow, but a U on Mo or W can also open a gap in a crystal that is really a metal.", "r²SCAN+U can choose the wrong magnetic order, or give one to a crystal that really has none.", "A U can give moments to a compound with one d electron that really has none, as it does the metal SrVO₃, and VO₂, whose ions really pair.", "With a U, an order of the d orbitals can distort a crystal far more than it really does."], "caution": "Some of these results are doubtful; see the notes after them.", "values": {"formation_energy_eV_per_atom": -1.493, "energy_above_hull_meV_per_atom": 46, "band_gap_eV": 1.23, "gap_is_direct": false, "least_direct_gap_eV": 1.31, "density_g_per_cm3": 5.09, "volume_Å3_per_atom": 15.73, "magnetic_order": "ferromagnetic", "kind_of_order_is_decided_in_this_method": false, "net_moment_μB_per_formula_unit": 1.0, "formation_energy_with_spin_orbit_eV_per_atom": -1.476, "band_gap_with_spin_orbit_eV": 1.23, "dimensions_of_bonding": 3, "is_polar": false, "nearest_neighbours_Å": {"As–O": 1.63, "Mo–O": 1.92, "Tl–O": 3.01}, "neighbours": {"Tl": "8 O (6 at 3.01 to 3.05 and 2 at 3.61 Å) [4 more O at 3.73 to 3.83 Å]", "Mo": "6 O (2 at 1.92 and 4 at 1.98 Å) [MoO₆ octahedron]", "As": "4 O at 1.63 to 1.72 Å [AsO₄ tetrahedron, angles 105 to 114°]", "O1": "1 As at 1.71 Å, 1 Mo at 1.98 Å (As–O–Mo 133°) and 1 Tl at 3.61 Å", "O2 and O4": "1 As at 1.70 to 1.72 Å and 1 Mo at 1.92 to 1.98 Å (As–O–Mo 134 to 140°)", "O3": "1 As at 1.63 Å and 3 Tl (1 at 3.01, 1 at 3.04 and 1 at 3.05 Å)"}, "shortest_distances_of_other_pairs_Å": {"Tl–As": 3.83}, "lowest_mixture_of_other_formulas": [{"formula": "MoO(AsO4)", "space_group": "P4/n", "share_of_atoms": 0.583, "formation_energy_eV_per_atom": -1.681, "structure_is_by_analogy": true}, {"formula": "TlAsO3", "space_group": "R-3", "share_of_atoms": 0.417, "formation_energy_eV_per_atom": -1.34, "structure_is_by_analogy": true}], "energy_above_that_mixture_meV_per_atom": 46}, "structure": {"cell": {"a": 4.97, "b": 4.974, "c": 9.186, "alpha": 104.98, "beta": 90.13, "gamma": 119.44}, "sites": [["Tl", "1a", 0, 0, 0], ["Mo", "1f", 0.5, 0, 0.5], ["As", "2i", 0.2258, 0.468, 0.7056], ["O", "2i", 0.1324, 0.8766, 0.3572], ["O", "2i", 0.2255, 0.741, 0.6257], ["O", "2i", 0.3056, 0.5974, 0.8916], ["O", "2i", 0.4894, 0.367, 0.6255]], "relaxed_in": "r²SCAN+U (U = 2.7 eV on Mo)", "before_relaxation": {"source": "a calculated one from the Alexandria database", "space_group": "R-3", "cell": {"a": 5.093, "c": 27.112}, "sites": [["Tl", "3a", 0, 0, 0], ["Mo", "3b", 0, 0, 0.5], ["As", "6c", 0, 0, 0.2337], ["O", "6c", 0, 0, 0.2952], ["O", "18f", 0.0015, 0.3693, 0.1236]]}}, "notes_on_the_results": {"notes": ["The crystal's relaxation began in space group R-3 with 12 atoms in the primitive cell, and didn't keep that symmetry.", "Through its 8 O, Tl shares edges with 6 Tl and 2 As, and corners with 2 Mo and 4 As. Through its 6 O, Mo shares corners with 2 Tl and 6 As. Through its 4 O, As shares an edge with 1 Tl, and corners with 2 Tl and 3 Mo.", "The magnetic order is undecided, since the lowest states are too close to rank with confidence.", "Occupations of the d shells' natural orbitals, out of 1 for each spin, with U = 2.7 eV on Mo: Mo, majority 0.96, 0.39, 0.37, 0.34, 0.31 and minority 0.37, 0.36, 0.29, 0.25, 0.19.", "The electrons with a U may settle in several states, and this is the lowest that a search found in this cell. The orbitals with a U have less symmetry than the starting structure, and the atoms were free to follow.", "The band gap is indirect, from a point near k = (−0.52, 0.31, 0.23) to the zone-boundary point k = (0.5, −0.5, 0). At their nearest, the two edges' k-points lie 0.30 Å⁻¹ apart. Both edges of the gap belong to the majority spin. The least direct gap within one spin lies at a point near k = (0.44, −0.57, 0.3). Here k is in the reciprocal axes of the conventional cell."]}, "run_times": {"relaxation_and_ground_state": ["The learned potential PET-MAD, first guess at the structure, which DFT may not use (12 atoms): 14 s on 4 vCPUs (AMD EPYC).", "Our DFT code, r²SCAN+U single point (12 atoms, 50 k-points, spin-polarised): 22 s on 4 vCPUs (Intel Xeon).", "Our DFT code, r²SCAN+U search for the lowest filling of the orbitals, 3 runs (12 atoms, spin-polarised, light settings): from 15 s (18 k-points) to 2.9 min (16 k-points) on 4 vCPUs (Intel Xeon), summing to 5.2 min.", "Our DFT code, r²SCAN+U single point, 11 runs (12 atoms): from 14 s (32 k-points, spin-polarised, light settings) to 55 s (60 k-points, spin-polarised, light settings) on 4 vCPUs (Intel Xeon), summing to 5.5 min.", "Our DFT code, r²SCAN+U single point, 14 runs (spin-polarised, light settings): from 7 s (12 atoms, 72 k-points) to 40 s (24 atoms, 36 k-points) on 16 vCPUs (Intel Xeon), summing to 3.7 min.", "Our DFT code, r²SCAN+U relaxation, 5 runs (spin-polarised): from 29 s (12 atoms, 224 k-points, 2 steps) to 2.9 min (12 atoms, 108 k-points, 17 steps) on 16 vCPUs (Intel Xeon), summing to 6.1 min.", "Our DFT code, r²SCAN+U single point with band energies, 3 runs (12 atoms, 224 k-points, spin-polarised): from 15 s (bands at 60 k-points) to 31 s (bands at 178 k-points) on 16 vCPUs (Intel Xeon), summing to 66 s.", "Our DFT code, r²SCAN+U single point with band energies (12 atoms, 32 k-points, bands at 19 k-points, spin-polarised): 18 s on 4 vCPUs (Intel Xeon).", "Our DFT code, r²SCAN+U+SOC single point with band energies (12 atoms, 32 k-points, bands at 19 k-points): 26 s on 16 vCPUs (Intel Xeon).", "Together these used 3.8 vCPU-hours."]}}